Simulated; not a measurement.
{"formula": "BaGaSnH", "space_group": "P3m1", "property": "point defect", "of": {"defect": "B on Sn's site"}, "method": {"name": "HSE06 supercell at one k-point, with the atoms held where r²SCAN left them after a search in PBEsol, and corrected for its size", "program": "VASP 6.6.1, with our DFT code for the band gap and the permittivities, our DFT code for the step to the valence-band top, and pydefect 0.10.1 for the correction", "known_error": "Only two deep acceptors' levels were checked, which were 0.06 and 0.13 eV deeper than measured. Any check of this hybrid's levels against measurement, here or in the notes, used r²SCAN's step from the supercell's highest filled level to the valence-band top. None was repeated with the hybrid's own step, which is used here. That step is calculated in our DFT code, and is taken to be the same in VASP."}, "notes": ["Only the nearest neighbours are listed, so longer bonds may be left out.", "The remaining notes are on the crystal's structure and ground state.", "With spin–orbit coupling a gap in r²SCAN is usually too narrow, so it needn't be nearer the real one than the gap without."], "structure": {"cell": {"a": 4.561, "c": 5.387}, "sites": [["Ba", "1a", 0, 0, 0], ["Ga", "1b", "1/3", "2/3", 0.4172], ["Sn", "1c", "2/3", "1/3", 0.5419], ["H", "1b", "1/3", "2/3", 0.0985]], "relaxed_in": "r²SCAN", "starting_structure": "a calculated one from the Materials Project"}, "values": {"host_band_gap_eV": 0.82, "stable_charges": [0, -1], "transition_levels": [{"charges": "0/-1", "above_valence_band_eV": 0.18, "below_conduction_band_eV": 0.64}]}, "ground_state": {"method": "r²SCAN", "program": "our DFT code", "energy_above_hull_meV_per_atom": 0, "magnetic_order": "none"}, "notes_on_the_results": {"notes": ["Charges from +1 to −1 were calculated, in a supercell of 48 atoms whose images lie 10.6 Å apart. There, at one mean-value k-point, away from Γ, VASP relaxed ten defect structures with PBEsol, and then, with r²SCAN, the best at each charge that the defect held. A relaxation stops, often at its first step in the second functional, once it is predicted to gain under 4 meV more in the first or 8 meV in the second, and that gain is counted. One that runs out of steps may have up to 50 meV left. The size correction (after Kumagai and Oba) uses a static permittivity of 16 to 22 by axis. Across a direct gap of only 0.55 eV that permittivity may be too large, and so the correction too small.", "VASP then ran HSE06 on two of the defect's structures and on the perfect cell, with the atoms held. Those are the states that were stable in r²SCAN or might become so, and the hybrid hasn't tested any other charge. The valence-band top is the perfect cell's highest level, moved by HSE06's own step from its k-point to the true top, and the gap of 0.8 eV is HSE06's by our DFT code. These values leave out spin–orbit coupling, which narrows the ground state's gap by 0.13 eV. The step from the perfect cell's highest filled level to the valence-band top is 0.60 eV, by two HSE06 runs in our DFT code on r²SCAN's structures: the perfect supercell at its one k-point, and the crystal's own cell on a k-mesh. Having only one k-point shifts that level, usually downwards through the exact exchange, and counting the step from it cancels that error.", "As the Fermi level rises through the gap, the defect's charge goes from 0 to −1. (0/−1) lies 0.18 eV above the valence-band top and 0.64 eV below the conduction-band bottom. No positive state was found to be stable in the gap.", "Counting from the valence-band top, the study from r²SCAN's energies, in the same gap, has (0/−1) at 0.23 eV.", "At a charge of −1, it has 3 Ga at 2.18 to 2.22 Å and 3 Ba at 3.56 Å, where Sn had 3 Ga at 2.72 Å and 3 Ba at 3.61 Å. At a charge of 0, with one unpaired electron and 63% of the atoms' spin on one B, it has 3 Ga at 2.22 to 2.25 Å and 3 Ba at 3.77 Å, where Sn had 3 Ga at 2.72 Å and 3 Ba at 3.61 Å, and lies 0.3 Å off the site.", "The remaining notes are on the crystal's structure and ground state.", "At its size, the gap in r²SCAN is typically 20 to 40% too narrow, by our tests, and can be under half the real one."]}, "run_times": {"this_property": ["Our DFT code, r²SCAN single point (4 atoms, 5×5×5 k-mesh): 6 s on 4 vCPUs (Intel Xeon).", "Our DFT code, HSE06 single point (4 atoms, 144 k-points): 18 s on 16 vCPUs (Intel Xeon).", "Our DFT code, r²SCAN single point with band energies (4 atoms, 243 k-points, bands at 4 k-points): 8 s on 4 vCPUs (Intel Xeon).", "Our DFT code, r²SCAN DFPT Γ-point phonons, permittivity and Born charges with their ground state (4 atoms, 448 k-points, 1,183-point k-mesh for the density and further k-points of its own for the field's response): 34 s on 16 vCPUs (AMD EPYC).", "pydefect, finite-size charge corrections, 10 runs: 2 to 3 s each on 4 vCPUs (Intel Xeon), summing to 21 s.", "Our DFT code, HSE06 single point of the perfect supercell for the step to the valence-band top (48 atoms, 1 k-point): 29 s on 16 vCPUs (Intel Xeon).", "Our DFT code, HSE06 single point with band edges for the step to the valence-band top (4 atoms, 245 k-points): 20 s on 16 vCPUs (Intel Xeon).", "Its runs, timed or not, include those on the perfect crystal, and the semilocal search for the defect's structures."]}}